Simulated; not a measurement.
{"formula": "Cu4TiTe4", "space_group": "I-42m", "property": "Seebeck coefficient against doping and temperature", "of": {"carriers": "electrons"}, "method": {"name": "Boltzmann equation at a constant relaxation time, on HSE06's bands with spin–orbit coupling, as our own script fitted them to its levels and r²SCAN's", "program": "The DFT code and BoltzTraP2 26.3.1", "known_error": "In our only tests with gaps over 1 eV in r²SCAN, on three oxides and TiCoSb, whose gaps reach 2.2 eV, it fell short of all 14 measured coefficients, typically by a third."}, "notes": ["BoltzTraP2 interpolated the bands from 191 k-points that symmetry leaves distinct, and misses further points near the edges by about 3 meV.", "Each mass is that of one parabolic band with as many electrons and the same conductivity or Seebeck coefficient.", "The values without an axis are for grains of all orientations side by side.", "While one sign of carrier conducts, the coefficient depends on how the relaxation time changes with energy, and not on its length. The second set of values has scattering in proportion to the density of states, which in doped crystals missed measurements by more, nearly always falling short, and sometimes had the wrong sign.", "The highest power factor is sought among the dopings of 10¹⁷ to 10²¹ per cm³ that give the coefficient the carriers' own sign, and leave the Fermi level within 0.5 eV of the gap.", "Doping only moves the Fermi level in the static crystal's bands, which is crude at 10²¹ per cm³. Phonon drag and polarons are left out, and whether the crystal can be so doped or so heated isn't calculated.", "The remaining notes are on the crystal's structure and ground state.", "r²SCAN puts Cu's and Ag's filled d levels too high, so such a compound's gap is typically 0.6 to 1.1 eV too narrow, and can close."], "structure": {"cell": {"a": 5.959, "c": 12.052}, "sites": [["Cu", "4c", 0, 0.5, 0], ["Cu", "4e", 0, 0, 0.2367], ["Ti", "2a", 0, 0, 0], ["Te", "8i", 0.2426, 0.2426, 0.3745]], "relaxed_in": "r²SCAN", "starting_structure": "a calculated one, made by putting other elements into a structure from the Materials Project or the Crystallography Open Database and relaxing it with the learned potential PET-OMat"}, "values": {"net_doping_per_cm3": [1e+18, 1e+19, 1e+20, 1e+21], "seebeck_coefficient_microvolt_per_K": {"300 K": [-563, -366, -184, -53], "600 K": [-665, -467, -274, -114], "900 K": [-730, -534, -338, -162]}, "seebeck_coefficient_with_scattering_by_density_of_states_microvolt_per_K": {"300 K": [-473, -279, -117, -1], "600 K": [-585, -387, -197, -35], "900 K": [-646, -451, -256, -77]}, "seebeck_coefficient_by_axis_microvolt_per_K": {"a": {"300 K": [-561, -365, -182, -50], "600 K": [-661, -463, -269, -110], "900 K": [-726, -530, -334, -159]}, "c": {"300 K": [-565, -368, -186, -57], "600 K": [-670, -473, -280, -119], "900 K": [-736, -539, -343, -166]}}, "conductivity_over_relaxation_time_1e18_per_ohm_m_s": {"300 K": [0.033, 0.33, 3.1, 20], "600 K": [0.024, 0.24, 2.3, 17], "900 K": [0.017, 0.17, 1.7, 14]}, "conductivity_over_relaxation_time_by_axis_1e18_per_ohm_m_s": {"a": {"300 K": [0.031, 0.31, 2.9, 17], "600 K": [0.022, 0.22, 2.1, 15], "900 K": [0.015, 0.15, 1.5, 12]}, "c": {"300 K": [0.039, 0.38, 3.6, 25], "600 K": [0.029, 0.29, 2.8, 21], "900 K": [0.021, 0.21, 2.1, 17]}}, "undoped_seebeck_coefficient_microvolt_per_K": {"900 K": 87}, "undoped_seebeck_coefficient_with_scattering_by_density_of_states_microvolt_per_K": {"900 K": 306}, "undoped_seebeck_coefficient_by_axis_microvolt_per_K": {"a": {"900 K": 218}, "c": {"900 K": -201}}, "undoped_conductivity_over_relaxation_time_1e18_per_ohm_m_s": {"900 K": 0.0011}, "undoped_conductivity_over_relaxation_time_by_axis_1e18_per_ohm_m_s": {"a": {"900 K": 0.0011}, "c": {"900 K": 0.001}}, "undoped_carriers_of_each_sign_per_cm3": {"900 K": 2.9e+16}, "fermi_level_above_the_conduction_band_bottom_eV": {"300 K": [-0.1, -0.04, 0.03, 0.17], "600 K": [-0.27, -0.15, -0.03, 0.14], "900 K": [-0.48, -0.3, -0.12, 0.09]}, "conductivity_mass_in_electron_masses": {"300 K": [0.84, 0.85, 0.9, 1.4], "600 K": [1.2, 1.2, 1.2, 1.7], "900 K": [1.6, 1.6, 1.7, 2.1]}, "seebeck_mass_in_electron_masses": {"300 K": [1.7, 1.7, 1.8, 1.8], "600 K": [1.9, 1.9, 1.9, 2.1], "900 K": [2.1, 2.1, 2.1, 2.3]}, "highest_power_factor_over_relaxation_time_1e10_W_per_m_K2_s": {"300 K": 11, "600 K": 23, "900 K": 36}, "doping_at_that_power_factor_per_cm3": {"300 K": 2e+20, "600 K": 5e+20, "900 K": 1e+21}, "seebeck_coefficient_at_that_power_factor_microvolt_per_K": {"300 K": -151, "600 K": -158, "900 K": -164}, "gap_of_these_bands_eV": 1.47}, "ground_state": {"method": "r²SCAN", "program": "dft", "energy_above_hull_meV_per_atom": 0, "magnetic_order": "none"}, "notes_on_the_results": {"notes": ["The bands are r²SCAN's, corrected by a fit to HSE06's own levels at 47 k-points. Near the edges the fit misses a point that is left out of it by about 10 meV, on average.", "The bands have a gap of 1.47 eV, against a gap of 1.01 eV in r²SCAN with spin–orbit coupling.", "Within 0.3 eV of their bottom, the conduction bands have minima at a point near k = (0.17, 0.17, 1) (4 valleys, in one spin–orbit branch), at a point near k = (0.17, 0.17, 1) (4 valleys, in one spin–orbit branch, 0.03 eV higher) and at the zone-boundary point k = (0.5, 0.5, 0) (2 valleys, 0.29 eV higher). Here k is in the reciprocal axes of the conventional cell. Valleys with a barrier of under 15 meV between them count as one. Where the coupling parts the spins, a valley that is named for a point may lie beside it.", "The undoped values hang on the gap, and the coefficient above all on the assumption that electrons and holes have the same relaxation time. At 900 K they hold only for a perfect crystal, since a real one's defects can outnumber so few carriers. At 300 and 600 K the gap is too wide for the sums to give them."]}, "run_times": {"this_property": ["r²SCAN+SOC single point with band energies, 7 runs (9 atoms, 75 k-points): from 12 s (bands at 9 k-points) to 30 s (bands at 60 k-points) on 16 vCPUs (AMD EPYC), summing to 2.5 min.", "r²SCAN+SOC single point with band energies, 2 runs (9 atoms, 75 k-points): 32 s (bands at 5 k-points) and 34 s (bands at 4 k-points) on 4 vCPUs (AMD EPYC).", "Gaussian-process model of a hybrid's correction to the bands, 4 runs: 2 to 3 s each on 4 vCPUs (AMD EPYC), summing to 9 s.", "HSE06+SOC single point with band energies, 3 runs (9 atoms, 16 k-points, light settings): from 2.4 min (bands at 12 k-points) to 3.5 min (bands at 18 k-points) on 16 vCPUs (AMD EPYC), summing to 8.5 min.", "BoltzTraP2, band interpolation and Boltzmann transport (9 atoms, 18 bands, 191 irreducible k-points): 14 s on 4 vCPUs (AMD EPYC).", "BoltzTraP2, band interpolation and search for valleys (9 atoms, 18 bands, 191 irreducible k-points): 11 s on 4 vCPUs (AMD EPYC).", "Together these used 3.0 vCPU-hours."]}}